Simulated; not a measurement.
{"step": "HI* → H* + I*", "covered_by": "(Cp)*, 3 in the cell, or 1.9 a nm²", "abbreviations": {"Cp": "cyclopentadienyl, C5H5"}, "face": "Ru(0001)", "about": "Part of a network of reactions for the thermal atomic layer deposition of Ru on itself. The slab was cut from the crystal at rev-vdW-DF2's lattice (a = 2.711, c = 4.276 Å), and is 6.4 Å thick, with its lowest 50% of atoms held. In rev-vdW-DF2's tests of this slab with Cl, CO and an adatom, a finer k-mesh than the energies' moved an energy of adsorption by up to 0.01 eV (0.5%), a wider cell (where the site was the same) by 0.01 eV (0.6%), and more held layers by 0.07 eV (3.3%), where the percentages are of those energies' mean size.", "method": "Plane-wave PAW DFT in our DFT code. rev-vdW-DF2 made the structures and vibrations, from starts that learned potentials proposed, and r²SCAN+rVV10, optB88-vdW and RPBE are single points on those structures. optB88-vdW is close kin to rev-vdW-DF2, so their agreement shows little. RPBE has no dispersion, so it binds large fragments too weakly, to the slab and to each other. A star marks what is adsorbed. Energies are electronic, with no zero-point energy unless they say so. PET-MAD ran with D3 dispersion. The slab is Ru100, with its lowest 50 atoms held, in a cell of 1.59 nm² by 22.5 Å, with a dipole correction. Its k-mesh is 2×2 shifted for structures and 3×3 shifted for energies, which are extrapolated from a Gaussian smearing of 0.2 eV. Each energy had a search for lower electronic states. rev-vdW-DF2's also tested for a magnet, and the other methods have spin only where it found one. In a bond or a structure the slab's atoms are marked (s) and the layer's (l), and z is from the slab's highest atom under the layer alone. Atoms count as bonded within 1.22 times the sum of their covalent radii plus 0.1 Å, and hollows of different stacking aren't told apart. Wavenumbers are with the slab held still, so by the reduced mass the stretch of a bond to one of its atoms is too low, by up to about half where that atom is much the lighter. The layer is held still too, so the stretch of a heavy atom's bond to one of its light atoms can be several times too low. The layer's copies are spectators, and whatever the equation names is added to them. Every structure has that same count, which stay whole on the slab but are arranged anew, and its energy is taken against the layer alone, as its own search arranged it, which needn't be the lowest way. What is added can squeeze the spectators into the rest of a small cell, which can cost more than on a wide face at this coverage. Only a metal atom that is added, bare or in a complex, may bond to spectators, and not if one of its ligands is their like. Any other bond to one counts as another species, and so as another step. Whether such a layer would form, or last at a process's temperature, isn't tested here. Each reactant and product is at its lowest found, in a cell of its own with the whole layer.", "the_layer_alone_in_rev-vdW-DF2": {"copies_by_their_bonds": {"C to 1 Ru (×5)": 3}}, "search": "The learned potential PET-MAD began 18 scans and 40 guesses with the bonds half made, tried tops in 112 further arrangements of the spectators, and refined the lowest. DFT tried 2 of its lowest paths, and a lower one may exist. Moves between sites, of the spectators too, are taken to be faster than the step.", "known_errors": ["Against 15 barriers of small molecules on Ru, Rh, Ir and NiAl, derived from measurements (three are those of functionals that match molecular beams, one of them RPBE), the mean absolute error was 0.41 eV (46% of the mean size) in rev-vdW-DF2, 0.50 (55%) in r²SCAN+rVV10, 0.35 (39%) in optB88-vdW and 0.16 (18%) in RPBE. On average rev-vdW-DF2 put the 7 from the gas 0.56 eV (77%) too low, the 5 splittings on the surface 0.29 eV (31%) too low and the 3 recombinations 0.28 eV (22%) too high. In rev-vdW-DF2, 29 differences between them of over 0.2 eV (0.87 on average) were 58% off, and 86% had the right sign. So rev-vdW-DF2 missed our pass mark (0.2 eV and 25%, with differences under 50% off and 85% right in sign). RPBE met it. Trends between faces are barely tested. No measured case had a halogen, a precursor or a large ligand, or was on Mo or a silicide.", "That check is of clean faces. Among spectators only two values were checked, water's binding among O on Ru and CO's barrier to burning among O on Rh (with 0.44 of a layer, against the measured 0.5), and the mean absolute error was 0.18 eV (20% of the mean size) in rev-vdW-DF2, 0.33 (37%) in r²SCAN+rVV10, 0.18 (21%) in optB88-vdW and 0.27 (30%) in RPBE. These are too few for a pass.", "A lower arrangement may exist. A fragment that is no step's reactant has seldom had such a start.", "Of 161 random states and tops on covered faces, a search twice as long from another seed found one lower by over 0.1 eV for 29 (18%), by 1.12 eV at most, and only a higher one for 25. It found one for 1 of the 2 that had none.", "In 14 random cases with no spin in the narrower cells, VASP's r²SCAN+rVV10 gave the saddles' heights over their two ends within 0.008 eV of this program's on average (1.0% of their mean size), and 0.04 eV at worst."], "outcome": "The top is a saddle that was converged on DFT's forces, with a negative curvature along its mode. DFT relaxations from its two sides gave the structures before and after it. Those could stop at 0.05 eV/Å, so either may be a shelf and no true minimum.", "top_above_the_reactants_eV": {"covered": {"rev-vdW-DF2": 0.21, "r²SCAN+rVV10": 0.24, "optB88-vdW": 0.21, "RPBE": 0.17, "range": "0.07 eV, 34% of their mean size (0.03 eV without RPBE)"}}, "top_above_the_free_molecule_eV": {"covered": {"rev-vdW-DF2": -0.51, "r²SCAN+rVV10": -0.6, "optB88-vdW": -0.46, "RPBE": 0.25, "range": "0.85 eV, 187% of their mean size (0.14 eV without RPBE)", "signs": "differ, but only by RPBE's"}}, "top_above_the_products_eV": {"covered": {"rev-vdW-DF2": 2.5, "r²SCAN+rVV10": 2.74, "optB88-vdW": 2.46, "RPBE": 2.43, "range": "0.31 eV, 12% of their mean size (0.28 eV without RPBE)"}}, "reaction_energy_eV": {"covered": {"rev-vdW-DF2": -2.28, "r²SCAN+rVV10": -2.5, "optB88-vdW": -2.25, "RPBE": -2.25, "range": "0.25 eV, 11% of their mean size (0.25 eV without RPBE)", "signs": "agree"}, "clean": {"rev-vdW-DF2": -2.42, "r²SCAN+rVV10": -2.64, "optB88-vdW": -2.32, "RPBE": -2.24}}, "rates": {"about": "By transition-state theory, at kT/h over the highest in free energy of the top and the two sides, with no tunnelling, diffusion or count of equivalent paths. Where two fragments meet, a constant is per site, and is to be multiplied by both coverages. The adsorbate's atoms vibrate harmonically on a rigid slab, with imaginary modes and those under 50 cm⁻¹ raised to that, which understates the entropy of what is loosely bound. They leave out the layer's own vibrations and the entropy of its arrangements.", "°C": [200, 300, 400], "forward": {"rev-vdW-DF2_zero_point_change_to_the_top_eV": -0.03, "rev-vdW-DF2_prefactor_over_the_top_at_300_°C_per_s": "4.8e+12", "log10_rate_constant_per_s": {"rev-vdW-DF2": [10.7, 11.1, 11.3], "r²SCAN+rVV10": [10.4, 10.8, 11.1], "optB88-vdW": [10.7, 11.0, 11.3], "RPBE": [11.1, 11.4, 11.6], "range": [0.7, 0.6, 0.5], "range_without_RPBE": [0.3, 0.3, 0.2]}}, "backward": {"rev-vdW-DF2_zero_point_change_to_the_top_eV": -0.07, "rev-vdW-DF2_prefactor_over_the_top_at_300_°C_per_s": "1.7e+13", "log10_rate_constant_per_s": {"rev-vdW-DF2": [-12.7, -8.1, -4.9], "r²SCAN+rVV10": [-15.3, -10.3, -6.7], "optB88-vdW": [-12.4, -7.8, -4.6], "RPBE": [-12.0, -7.5, -4.4], "range": [3.3, 2.8, 2.3], "range_without_RPBE": [2.9, 2.5, 2.1]}}, "from_the_gas": {"about": "Of an ideal gas that is trapped at every collision, and then either leaves or takes this step, on 15 sites a nm². It assumes a free way to where the path begins, which may be a ready hole in the layer, so the real chance may be orders of magnitude lower.", "collisions_per_site_and_s_at_10_Pa": [7100.0, 6500.0, 6000.0], "log10_chance_per_collision_if_the_way_in_is_free": {"rev-vdW-DF2": [0.0, 0.0, 0.0], "r²SCAN+rVV10": [0.0, 0.0, 0.0], "optB88-vdW": [0.0, 0.0, 0.0], "RPBE": [-4.9, -4.4, -4.0], "range": [4.9, 4.4, 4.0], "range_without_RPBE": [0.0, 0.0, 0.0]}}}, "in_rev-vdW-DF2": {"apart": {"HI*": "I to 3 Ru", "H*": "H to 3 Ru", "I*": "I to 3 Ru"}, "along_the_path": {"before": {"eV_against_the_top_on_the_structures_mesh": -0.06, "parting_I1–H2_Å": 1.76, "bonded": "I to 3 Ru"}, "top": {"eV_against_the_top_on_the_structures_mesh": 0.0, "parting_I1–H2_Å": 1.79, "bonded": "I to 3 Ru"}, "after": {"eV_against_the_top_on_the_structures_mesh": -2.42, "parting_I1–H2_Å": 4.3, "bonded": "I to 3 Ru; H to 3 Ru"}}, "at_the_top": {"bonds_to_the_slab_Å": {"I1–Ru(s)": [2.65, 2.72, 3.2]}, "own_bonds_Å": {"I1–H2": 1.79}, "bader_charge_e": -0.02, "bader_charges_e": {"I1": 0.11, "H2": -0.13}, "work_function_eV": {"the_layer_alone": 3.97, "with_it": 3.78}, "wavenumbers_cm-1": "480i 38 67 117 377 1188", "to_the_nearest_spectators_Å": ["I1–H(l) 3.20", "I1–H(l) 3.67", "I1–H(l) 3.78"], "structure_Å": "I1 0.00 0.00 2.22; H2 0.19 -1.75 2.55; Ru(s) -1.46 -0.14 -0.07; Ru(s) 1.27 -0.15 -0.10; Ru(s) -0.08 2.22 -0.08; H(l) -2.45 -2.03 2.58; H(l) 3.57 -0.79 2.53; H(l) -1.82 3.31 2.53"}}, "notes": ["Some of the clean face's values are from a cell of another width.", "The clean face's top is no saddle."], "doubts": ["The barrier to getting through the layer from the gas has no estimate here, and may be what limits this step.", "Some of these results are doubtful; see the notes after them."], "notes_on_the_results": {"doubts": ["In rev-vdW-DF2 2 of 3 starts of HI* on the clean face didn't stay as they were. The lowest of those became H* + I*, 2.30 eV below the given state, which may be short-lived."]}, "run_times": ["a search for a fragment's layers with the learned potential PET-MAD (180 atoms): 3,117 s on 16 vCPUs (AMD EPYC).", "anneals by molecular dynamics, and relaxations with a learned potential, and not DFT (130 atoms): 112 s on one shared H100.", "relaxations with a learned potential, and not DFT (130 atoms): 1 s on one shared H100.", "rev-vdW-DF2 relaxation of a slab in our DFT code, 4 runs (130 atoms): 353 to 556 s each on 16 vCPUs (AMD EPYC).", "rev-vdW-DF2 single point on a slab in our DFT code, with a search for lower electronic states, 4 runs (130 to 132 atoms): 76 to 1,208 s each on 16 vCPUs (AMD EPYC).", "a search for a fragment's poses with the learned potential PET-MAD (102 atoms): 327 s on 16 vCPUs (Intel Xeon).", "a search for a step's saddles with the learned potential PET-MAD, 2 runs (102 to 132 atoms): 1,459 to 2,227 s each on 16 vCPUs (AMD EPYC, Intel Xeon).", "a search for a fragment's poses among spectators with the learned potential PET-MAD (132 atoms): 789 s on 16 vCPUs (Intel Xeon).", "rev-vdW-DF2 search for a saddle and its ends in our DFT code, with the learned potential PET-MAD choosing the steps (132 atoms): 1,143 s on 16 vCPUs (AMD EPYC).", "r²SCAN+rVV10 single point on a slab in our DFT code, with a search for lower electronic states, 2 runs (130 to 132 atoms): 433 to 1,059 s each on 16 vCPUs (AMD EPYC, Intel Xeon).", "optB88-vdW single point on a slab in our DFT code, with a search for lower electronic states, 2 runs (130 to 132 atoms): 95 to 132 s each on 16 vCPUs (AMD EPYC).", "RPBE single point on a slab in our DFT code, with a search for lower electronic states, 2 runs (130 to 132 atoms): 126 to 295 s each on 16 vCPUs (AMD EPYC, Intel Xeon).", "rev-vdW-DF2 force constants of an adsorbate by finite differences in our DFT code (132 atoms): 500 s on 16 vCPUs (AMD EPYC)."]}